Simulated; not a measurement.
{"formula": "La6Mg23Ir", "space_group": "Fm-3m", "property": "Mössbauer parameters", "of": {"nucleus": "193Ir"}, "method": {"name": "r²SCAN", "program": "dft", "known_error": "In our tests its isomer shifts missed 7 measured ones by 0.12 mm/s on average, of a range of 2.5, but none was in an alloy."}, "notes": ["The parameters are for atoms at rest. They are calculated with harder PAW data than usual. Velocities are for the γ ray of 73 keV.", "The isomer shift is against Ir metal, from the density at the nucleus by a straight line that is fitted to the measured shifts of 7 sites. So few sites make the known error itself unsure, and five of them are complex ions, which we calculated in salts of our own choice.", "The values leave out spin–orbit coupling."], "structure": {"cell": {"a": 14.648}, "sites": [["La", "24e", 0.3024, 0, 0], ["Mg", "4a", 0, 0, 0], ["Mg", "24d", 0, 0.25, 0.25], ["Mg", "32f", 0.1215, 0.1215, 0.1215], ["Mg", "32f", 0.3263, 0.3263, 0.3263], ["Ir", "4b", 0.5, 0.5, 0.5]], "relaxed_in": "r²SCAN", "starting_structure": "a guess, made by putting other elements into another crystal's structure, and relaxing or resizing it with learned potentials"}, "values": {"sites": {"Ir": {"isomer_shift_mm_per_s": 3.76, "quadrupole_splitting_mm_per_s": 0}}}, "ground_state": {"method": "r²SCAN", "program": "dft", "energy_above_hull_meV_per_atom": 0, "magnetic_order": "none"}, "notes_on_the_results": {"notes": ["By Löwdin's projections, Ir's d orbitals hold 8.06 electrons. These counts move charge from anions to cations, so they compare only between sites with like neighbours, and to about 0.03 electron."]}, "run_times": {"this_property": ["r²SCAN single point with electric field gradients (30 atoms, 5×5×5 k-mesh, 800 eV cutoff): 38 s on 16 vCPUs (Intel Xeon).", "r²SCAN single point with electric field gradients (30 atoms, 4×4×4 k-mesh, 800 eV cutoff): 2.6 min on 4 vCPUs (Intel Xeon).", "r²SCAN single point (30 atoms, 5×5×5 k-mesh): 13 s on 16 vCPUs (Intel Xeon).", "Together these used 24 vCPU-minutes."]}}